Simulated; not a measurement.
{"formula": "AlN", "space_group": "P6_3mc", "property": "point defect", "of": {"defect": "Pt on Al's site"}, "method": {"name": "r²SCAN supercell at one k-point, searched from several starting structures in PBEsol, corrected for its size, and set against HSE06's band edges, with the energies of the states that are stable or nearly so from a larger supercell of 156 atoms", "program": "VASP 6.6.1, with our DFT code for the band edges and the permittivity, and pydefect 0.10.1 for the correction", "known_error": "Twenty-nine levels of Ti to Cu, nearly all in tetrahedral semiconductors, were 0.2 eV from measured ones on average, but both in gaps of over 3.5 eV were 0.8 too high; formation energies were 0.5 eV off for Schottky and Frenkel pairs, nearly all in halides, and a like calculation of neutral oxygen vacancies was 0.8 eV off; those tests had no larger supercell and no 4d or 5d guest."}, "notes": ["Charges from +3 to −3 were calculated, in a supercell of 64 atoms whose images lie 9.6 Å apart. There, at one mean-value k-point, away from Γ, VASP relaxed 31 defect structures with PBEsol, and then, with r²SCAN, the best at each charge that the defect held. A relaxation stops, often at its first step in the second functional, once it is predicted to gain under 4 meV more in the first or 8 meV in the second, and that gain is counted. One that runs out of steps may have up to 50 meV left. The size correction (after Kumagai and Oba) uses a static permittivity of 7.7 to 9.1 by axis.", "N₂ is taken as no richer than at 1000 K and 1 bar, and all else is at 0 K.", "Spin–orbit coupling is left out, though it is strong in the 5d shell of Pt, so any level or spin that involves that shell is less sure.", "The remaining notes are on the crystal's structure and ground state.", "The gap in r²SCAN is typically 20 to 30% too narrow, by our tests."], "caution": "Some of these results are doubtful; see the notes after them.", "values": {"host_band_gap_eV": 5.6, "stable_charges": [3, 2, 1, 0, -1, -2, -3], "transition_levels": [{"charges": "+3/+2", "above_valence_band_eV": 0.17, "below_conduction_band_eV": 5.43}, {"charges": "+2/+1", "above_valence_band_eV": 0.87, "below_conduction_band_eV": 4.73}, {"charges": "+1/0", "above_valence_band_eV": 1.83, "below_conduction_band_eV": 3.77}, {"charges": "0/-1", "above_valence_band_eV": 3.04, "below_conduction_band_eV": 2.56}, {"charges": "-1/-2", "above_valence_band_eV": 3.75, "below_conduction_band_eV": 1.85}, {"charges": "-2/-3", "above_valence_band_eV": 4.38, "below_conduction_band_eV": 1.22}], "formation_energy_with_fermi_level_at_valence_band_top_eV": {"+3": 3.02, "+2": 3.19, "+1": 4.06, "0": 5.89, "-1": 8.93, "-2": 12.68, "-3": 17.06}, "formation_energy_with_fermi_level_in_mid_gap_eV": 5.89, "growth_for_these_energies": {"favours_the_defect": "most", "chemical_potentials_from_elements_at_0_K_eV": {"Pt": -0.24, "Al": -2.23}, "in_equilibrium_with": ["N₂ gas at 1000 K and 1 bar", "solid Pt₂Al from the Materials Project"]}, "unpaired_electrons": {"+3": 0, "+2": 1, "+1": 2, "0": 3, "-1": 2, "-2": 1, "-3": 0}, "capture_of_a_carrier": {"charge_before": -1, "captures": "hole", "zero_phonon_line_eV": 3.04, "relaxation_energy_eV": 0.67, "mean_phonon_energy_meV": 66, "huang_rhys_factor": 10.2, "classical_barrier_to_nonradiative_capture_eV": 2.11, "emission_peak_if_radiative_eV": 2.37, "emission_width_at_300_K_eV": 0.53}}, "structure": {"cell": {"a": 3.107, "c": 4.979}, "sites": [["Al", "2b", "1/3", "2/3", 0], ["N", "2b", "1/3", "2/3", 0.3816]], "relaxed_in": "r²SCAN", "starting_structure": "a measured one from the Crystallography Open Database"}, "ground_state": {"method": "r²SCAN", "program": "our DFT code", "energy_above_hull_meV_per_atom": 0, "magnetic_order": "none"}, "notes_on_the_results": {"notes": ["Aligned by the mean electrostatic potential, HSE06's valence-band top lies 0.67 eV below r²SCAN's, and its conduction-band bottom 0.02 eV above r²SCAN's, whose gap is 4.91 eV with the supercell's settings. Unless it is said below, a deep level stays put while those edges move, so its depth changes by that edge's shift.", "With r²SCAN, VASP also relaxed the states that are stable or nearly so in a larger supercell, of 156 atoms whose images lie 12.3 Å apart, and corrected them likewise. That changed their energies by −0.15 eV at +3, −0.02 eV at +2, −0.05 eV at +1, 0.00 eV at 0, +0.02 eV at −1, +0.03 eV at −2 and +0.06 eV at −3. The results include those changes, while the structures, the relaxation that follows a capture and any other state's energy are the first cell's. Counting from the valence-band top, the first cell alone gave (+3/+2) at 0.04 eV; (+2/+1) at 0.90 eV; (+1/0) at 1.78 eV; (0/−1) at 3.02 eV; (−1/−2) at 3.74 eV; (−2/−3) at 4.35 eV. A still larger cell might move (+3/+2) by up to as much again, either way.", "At a charge of +1, with two unpaired electrons and 54% of the atoms' spin on one Pt, it has 4 N at 2.04 to 2.07 Å, where Al had 4 N at 1.89 Å. At a charge of 0, with three unpaired electrons and 59% of the atoms' spin on one Pt, it has 4 N at 2.11 Å, where Al had 4 N at 1.89 Å. At a charge of +2, with one unpaired electron and 50% of the atoms' spin on one Pt, it has 4 N at 1.99 to 2.04 Å, where Al had 4 N at 1.89 Å. At a charge of +3, it has 4 N at 1.94 to 2.01 Å, where Al had 4 N at 1.89 Å. At a charge of −1, with two unpaired electrons and 62% of the atoms' spin on one Pt, it has 4 N at 2.08 to 2.21 Å, where Al had 4 N at 1.89 Å.", "At a charge of −1 the defect can capture a hole from the valence-band top, which frees 3.04 eV. The atoms then move, by 3.4 amu^½ Å in mass-weighted distance, and give 0.67 eV to phonons, so the emission peaks at 2.37 eV. Of that relaxation, 0.24 eV is the correction for the cell's size, mostly for the ions' polarisation beyond it. The motion and its forces are only those within the cell. By the forces that set off that motion, the phonons' mean energy is 66 meV, and so the Huang–Rhys factor is 10. That makes the band 0.49 eV wide at half its height in the cold, and 0.53 eV at 300 K. The two states' parabolas cross 2.1 eV up, which is the classical barrier to capture without light. Any error in HSE06's gap passes into these energies. Stiff modes rule the phonons' mean energy, so the Huang–Rhys factor is a lower bound. This isn't the light of a transition within Pt's own d or f shells, which wasn't calculated. In our tests in GaN, this method's emission peaks were 0.15 to 0.9 eV too low.", "Where Pt has a partly filled d or f shell, its levels are less sure, since r²SCAN misplaces such a shell. That near the valence-band top, and at so high a charge, (+3/+2) may not lie in the gap at all, given the error of the correction for the cell's size.", "The size correction reaches 2.7 eV in the first supercell, so the energy at a charge of +3 and −3 is less sure. The level (+3/+2) lies inside r²SCAN's own valence band, and would leave the gap if it moved with that edge to HSE06's. Its structure at a charge of −2 and −3 isn't described here, and may differ by bonds that are broken or made. Each charge's spin was chosen at a k-point that splits degenerate levels, and in PBEsol unless another came close there, so a higher one may be the true one. Only the nearest neighbours are listed, so longer bonds may be left out. HSE06 often makes so wide a gap too narrow, by a few tenths of an eV or, in the widest, by over 2 eV, so levels may lie further from one edge or both than is given, and one just inside the true gap may be missed. The edges' error also passes into the formation energies of charged states, and of those with a shallow or localised carrier.", "The functionals r²SCAN, HSE06 and DD-RSH-CAM agree that this defect can turn positive (a donor level) or negative (an acceptor level), but not on its charges: in r²SCAN and DD-RSH-CAM it is stable at a charge of +3, +2, +1, 0, −1, −2 and −3; in HSE06 at +2, +1, 0, −1, −2 and −3. A level counts here however deep it is, and needn't dope the crystal. Of the levels that can be compared, (+2/+1) differs most: r²SCAN, HSE06 and DD-RSH-CAM put it 16%, 11% and 16% of the way up their gaps, and differ by 5% of the gap. These results aren't independent: each hybrid starts from r²SCAN's structures and spins and tries no other charge, and r²SCAN takes HSE06's band edges.", "Across a series of dopants on Al's site in this crystal, r²SCAN, HSE06 and DD-RSH-CAM mostly agree on the trend of the levels that all three give as values. Among 11 dopants, 52 pairs of those levels have the same charges and lie at least 5% of the gap apart in some functional, and all three put 49 of these pairs in the same order. That leaves out any level that one of them doesn't settle, on which they may agree less. On whether a dopant can turn positive, negative, both or neither anywhere in the gap, they agree for 10 of the 13 whose stable charges all three give.", "The remaining notes are on the crystal's structure and ground state.", "Only estimates put some other structures of this formula higher, so one may still be lower. They rest partly on a stored DFT result in our DFT code's r²SCAN, and partly on structures that a learned potential relaxed, and DFT didn't."]}, "run_times": {"this_property": ["Our DFT code, r²SCAN single point (4 atoms, 320 k-points): 4 s on 4 vCPUs (AMD EPYC).", "Our DFT code, HSE06 single point (4 atoms, 144 k-points): 3 s on 16 vCPUs (AMD EPYC).", "Our DFT code, r²SCAN single point with band energies (4 atoms, 600 k-points, bands at 4 k-points): 4 s on 4 vCPUs (AMD EPYC).", "Our DFT code, r²SCAN DFPT Γ-point phonons, permittivity and Born charges with their ground state (4 atoms, 320 k-points, further k-points of its own for the field's response): 8 s on 4 vCPUs (Intel Xeon).", "pydefect, finite-size charge corrections, 40 runs: 1 to 3 s each on 4 vCPUs (AMD EPYC), summing to 90 s.", "Its runs, timed or not, include those on the perfect crystal, and any on an element, but not those behind its hull of competing phases."]}}